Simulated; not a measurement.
{"formula": "Sc4Ru2RhIn", "space_group": "R-3m", "property": "Bader charges", "method": {"name": "r²SCAN, with Bader's analysis of the density", "program": "our DFT code", "known_error": "In our tests on over 100 crystals, our DFT code's and VASP's mean charges of an element differed by 0.01 e in the median, and by about 0.3 e at most, in perchlorates, where our DFT code's match a calculation with all the electrons."}, "notes": ["Sites are numbered by element in the order of the structure's list, and are given only where an element's atoms differ by 0.05 e or more.", "A Bader charge is not an oxidation state: in a salt it's usually smaller, and in an alloy it also counts how the atoms share the space.", "Our own script averages the atoms' charges, and gives any maximum of the density on a bond between two like atoms of a non-metal or metalloid to those atoms.", "Electrons between the atoms, as in an electride, count as an atom's unless the density has a maximum there."], "structure": {"cell": {"a": 4.623, "c": 22.9}, "sites": [["Sc", "6c", 0, 0, 0.1175], ["Sc", "6c", 0, 0, 0.3703], ["Ru", "6c", 0, 0, 0.2492], ["Rh", "3a", 0, 0, 0], ["In", "3b", 0, 0, 0.5]], "relaxed_in": "r²SCAN", "starting_structure": "a calculated one from the Alexandria database"}, "values": {"mean_charges_e": {"Sc": 1.5, "Ru": -1.73, "Rh": -1.68, "In": -0.87}, "charges_of_unlike_sites_e": {"Sc1": 1.47, "Sc2": 1.53}, "mean_basin_volumes_Å3": {"Sc": 10.6, "Ru": 25.6, "Rh": 23.7, "In": 24.1}}, "ground_state": {"method": "r²SCAN", "program": "our DFT code", "energy_above_hull_meV_per_atom": 64, "magnetic_order": "none"}, "run_times": {"this_property": ["Our DFT code, r²SCAN single point with Bader charges (8 atoms, 784 k-points): 26 s on 4 vCPUs (AMD EPYC)."]}}